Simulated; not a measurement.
{"formula": "KNa4I5", "space_group": "Immm", "property": "refractive index and optical absorption", "method": {"name": "r²SCAN with spin–orbit coupling, by independent particles, with the shift that would give HSE06's gap without the coupling, and without excitons, local fields or phonons", "program": "dft", "known_error": "In our tests it missed 15 measured gaps of compounds of Tl, Pb or Bi by 0.4 eV on average, mostly too low, and eight refractive indices were 4% too high."}, "notes": ["Each transition is smeared by 0.1 eV, which limits how well an onset is placed.", "The onsets rest on HSE06's gap, which is too narrow in such halides, and leave out excitons, which lower a real edge and so take back part of that error. In our tests on five, that gap lay from 1.5 eV under the measured edge of absorption to 0.3 above it.", "The remaining notes are on the crystal's structure and ground state.", "The gap of a halide in r²SCAN+rVV10 is typically 25 to 35% too narrow, by our tests.", "With spin–orbit coupling a gap in r²SCAN+rVV10 is usually too narrow, so it needn't be nearer the real one than the gap without."], "structure": {"cell": {"a": 4.584, "b": 6.582, "c": 23.106}, "sites": [["K", "2a", 0, 0, 0], ["Na", "4i", 0, 0, 0.2046], ["Na", "4i", 0, 0, 0.3982], ["I", "2d", 0.5, 0, 0.5], ["I", "4j", 0.5, 0, 0.1098], ["I", "4j", 0.5, 0, 0.3013]], "relaxed_in": "r²SCAN+rVV10", "starting_structure": "a calculated one from the Alexandria database"}, "values": {"refractive_index_at_long_wavelengths": 1.82, "electronic_permittivity": 3.32, "refractive_index_at_589_nm": 1.87, "birefringence_at_long_wavelengths": 0.001, "birefringence_at_589_nm": 0.002, "abbe_number": 24, "onset_of_direct_absorption_at_1_per_μm_eV": 4.42, "onset_above_band_gap_eV": 0.04, "onset_of_direct_absorption_at_10_per_μm_eV": 5.63, "direct_absorption_at_589_nm_per_μm": 0, "efficiency_of_an_ideal_solar_cell_0.5_μm_thick_by_direct_absorption_percent": 0.0}, "ground_state": {"method": "r²SCAN+rVV10", "program": "dft", "energy_above_hull_meV_per_atom": 13, "magnetic_order": "none"}, "notes_on_the_results": {"notes": ["Every transition is moved up by 0.27 eV, which without the coupling would make the least direct gap 4.70 eV, as in HSE06. The coupling narrows r²SCAN's least direct gap by 0.32 eV, to 4.11 eV, which the shift makes 4.38 eV. It narrows r²SCAN's band gap by 0.32 eV, and the same change turns the 4.70 eV in HSE06 into 4.38 eV.", "The polarisations' onsets lie close together: their spread, from where one reaches 1 per μm to where all do, is 0.03 eV.", "Up to 11 eV, the mean ε₂, smoothed by 0.1 eV, has peaks of 7.2 at 6.8 eV and 5.9 at 8.5 eV.", "Without the coupling, by the same functional and shift, absorption would reach 1 per μm at 4.72 eV, which is 0.02 eV above its band gap of 4.70 eV; the index at 589 nm would be 1.86; the Abbe number would be 25.2; a film's efficiency would be 0.0%."]}, "run_times": {"this_property": ["r²SCAN single point, 2 runs (10 atoms): 10 s (25 k-points) and 22 s (120 k-points) on 4 vCPUs (Intel Xeon).", "r²SCAN single point with band energies, 2 runs (10 atoms, 25 k-points): 10 s (bands at 4 k-points) and 27 s (bands at 59 k-points) on 4 vCPUs (Intel Xeon).", "HSE06 single point with band energies (10 atoms, 15 k-points, bands at 5 k-points): 24 s on 16 vCPUs (Intel Xeon).", "r²SCAN+SOC single point with band energies (10 atoms, 25 k-points, with a search for the band edges over many further k-points): 10 s on 16 vCPUs (Intel Xeon).", "r²SCAN+SOC single point with independent-particle optics (10 atoms, 64 k-points, 1,728-point k-mesh for the optics, 250 bands): 5.1 min on 16 vCPUs (AMD EPYC).", "r²SCAN single point with independent-particle optics (10 atoms, 64 k-points, 1,728-point k-mesh for the optics, 125 bands): 68 s on 16 vCPUs (Intel Xeon).", "r²SCAN single point with independent-particle optics (10 atoms, 64 k-points, 125 bands, k·p interpolation between the k-points): 2.0 min on 4 vCPUs (Intel Xeon).", "Together these used 2.0 vCPU-hours."]}}